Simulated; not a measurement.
{"material": "amorphous Ge₁₄As₈Te₇₈", "nominal_atomic_percent": {"As": 8.0, "Ge": 14.0, "Te": 78.0}, "how_its_cells_were_made": "A learned potential (a NEP) cooled 6 melts of about 100 atoms (starting temperature 1200 K) at 0.7 K/ps, under 0.3 GPa, and another, PET-MAD, annealed them. VASP, in r²SCAN+rVV10 without spin, then relaxed each glass's atoms and volume at 0 K. The melts were cooled under a load, which was chosen to bring six trial glasses near their measured densities. So fast a quench leaves more disorder than a real glass has, and the composition may really crystallise or unmix.", "cell": "Number 4 of 6. One cell's values scatter about the glass's.", "atoms_in_the_cell": {"As": 8, "Ge": 14, "Te": 78}, "structure": {"method": "A learned potential's quench, last relaxed in r²SCAN+rVV10 by our DFT code.", "cubic_cell_side_angstrom": 15.359, "positions_angstrom": {"As": [[10.45, 4.8, 9.63], [9.69, 7.75, 8.81], [9.26, 4.04, 11.69], [8.97, 8.81, 4.37], [8.93, 5.83, 1.93], [3.18, 8.05, 5.22], [3.31, 3.19, 9.16], [7.85, 14.93, 9.31]], "Ge": [[10.86, 2.41, 8.95], [6.73, 12.04, 12.95], [13.01, 7.83, 10.13], [11.52, 10.39, 7.35], [2.9, 5.65, 5.9], [8.84, 5.46, 14.88], [0.51, 11.31, 2.26], [7.49, 5.81, 11.68], [6.16, 3.32, 1.4], [11.14, 13.92, 15.34], [13.86, 0.68, 1.56], [1.96, 7.82, 3.08], [0.83, 10.19, 9.04], [4.39, 10.26, 10.64]], "Te": [[7.8, 2.61, 3.35], [1.3, 12.73, 9.55], [7.17, 7.12, 9.43], [5.33, 11.07, 6.08], [2.87, 12.08, 11.8], [11.92, 15.09, 6.34], [11.46, 0.58, 10.7], [8.94, 11.0, 13.9], [10.98, 5.03, 13.42], [8.67, 1.59, 7.68], [3.15, 2.15, 13.74], [15.22, 8.86, 11.13], [3.13, 5.78, 8.47], [5.45, 5.8, 1.77], [15.29, 9.76, 6.58], [12.98, 1.92, 14.78], [5.1, 4.71, 11.66], [3.15, 5.77, 0.07], [12.81, 2.19, 7.22], [9.13, 12.47, 0.84], [13.05, 5.2, 10.44], [12.44, 14.0, 2.24], [0.38, 5.31, 5.32], [14.25, 14.29, 12.3], [12.3, 8.05, 14.38], [5.8, 1.96, 12.07], [2.71, 15.27, 4.81], [11.57, 8.4, 4.43], [8.9, 0.2, 11.66], [12.12, 12.74, 13.17], [6.79, 14.54, 4.77], [10.31, 0.99, 14.98], [13.74, 13.61, 7.81], [6.33, 14.45, 13.82], [8.95, 9.91, 7.49], [1.09, 13.93, 13.89], [12.17, 11.98, 9.34], [1.02, 0.08, 1.0], [5.38, 0.31, 9.8], [8.93, 8.42, 1.67], [5.47, 8.53, 4.09], [4.43, 8.3, 12.28], [15.03, 9.05, 3.3], [4.36, 1.46, 1.0], [3.08, 8.62, 0.87], [11.9, 5.4, 4.47], [12.71, 7.98, 7.52], [14.25, 6.58, 0.44], [7.62, 3.17, 14.61], [8.03, 0.09, 2.26], [0.38, 5.59, 13.73], [6.7, 11.95, 3.84], [14.27, 2.21, 3.66], [7.57, 4.22, 8.45], [3.11, 11.32, 2.28], [3.36, 9.48, 8.41], [15.35, 13.12, 4.13], [12.34, 10.1, 0.85], [11.35, 4.76, 1.87], [7.44, 7.33, 13.78], [1.27, 5.36, 2.58], [10.73, 8.82, 11.04], [4.59, 4.02, 4.7], [4.68, 10.77, 14.08], [1.58, 1.74, 7.81], [7.62, 6.65, 5.2], [14.62, 11.43, 15.33], [14.97, 2.04, 9.85], [6.81, 11.34, 10.44], [9.65, 4.82, 6.26], [1.67, 3.32, 11.29], [1.76, 11.76, 5.79], [0.67, 2.93, 15.04], [1.68, 2.03, 3.32], [4.32, 13.29, 0.22], [11.78, 11.33, 4.98], [5.06, 13.7, 7.12], [4.41, 1.71, 6.3]]}}, "density": {"method": "The volume that VASP's r²SCAN+rVV10 gave after the learned potential's quench.", "known_error": "It was about 4% under the measured density in 32 chalcogenide glasses and films.", "g_per_cm3": 5.3}, "thermal_conductivity": {"method": "Calculated by the harmonic theory of Allen and Feldman, in r²SCAN+rVV10 without spin, by our plane-wave PAW DFT code. That relaxed the cell's atoms again at its volume, to 0.003 eV/Å, and found its force constants by perturbation theory, at 300 eV and Γ. They were interpolated to 4×4×4 wavevectors. The long-ranged forces of the Born charges are left out in this cell, where the filled and empty levels at that k-point, which may be a defect's, lie within 0.5 eV, and the levels there are smeared by 0.05 eV. A mode's diffusivity sums its couplings to the others by the heat flux, and we gave that sum's delta function a Gaussian's standard deviation of 0.27 meV, which is four spacings of the lower half of the modes. The modes have Bose–Einstein statistics, and the structure is frozen at every temperature. Anharmonicity, the long free paths of sound waves, any electrons' heat and a film's interfaces are left out.", "known_error": "It usually reads low, and it failed its check on changes. For about 35 chalcogenide glasses and films at room temperature, it gave a median of about 0.75 of the measured value, and 0.6 to 1.15 for eight in ten. Most bulk selenides read about 0.7, as did Ge₂Sb₂Te₅, the best-measured film, while one laboratory's films and two Te-rich glasses mostly read high. It followed the changes among bulk Ge–Ga–Se glasses, but among like tellurides it did worse than assuming none. Other temperatures are unchecked, and many such glasses soften or crystallise below 600 K.", "at_300_k_w_per_m_k": 0.11, "along_x_y_and_z_at_300_k_w_per_m_k": [0.11, 0.11, 0.109], "by_temperature_w_per_m_k": {"100 K": 0.105, "150 K": 0.108, "200 K": 0.109, "250 K": 0.11, "300 K": 0.11, "400 K": 0.11, "500 K": 0.11, "600 K": 0.111}}, "run_times": ["r²SCAN+rVV10 relaxation, perturbation theory and Allen–Feldman sums in our DFT code (100 atoms): 3,319 s on 16 vCPUs (AMD EPYC)."]}